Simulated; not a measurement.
{"formula": "Mg2AsN3", "space_group": "Cmc2_1", "property": "infrared spectrum", "method": {"name": "r²SCAN, from the harmonic vibrations at Γ and the Born charges", "program": "dft", "known_error": "In our tests of r²SCAN on 200 measured infrared and Raman lines of 41 crystals, half of the frequencies were within 1.6% and nine in ten within 7%, soft ones worst, but no intensity was compared with a measurement."}, "notes": ["By symmetry, the optical modes are 8A2, seen in Raman spectra alone; and 9A1 + 7B1 + 9B2, seen in both Raman and infrared spectra.", "The lines are at their harmonic, transverse frequencies. Stability away from Γ wasn't calculated. Only some are described one by one, mostly the strongest. Intensities are areas, averaged over directions and for a mole of the formula as it's written. A relative one has the largest as 100, and is null where symmetry forbids the line. Brackets give the direction of the field that is absorbed. Only the main shares of the kinetic energy are given. A line with no motion named may still stretch bonds.", "The remaining notes are on the crystal's structure and ground state.", "The gap in r²SCAN is typically 20 to 30% too narrow, by our tests."], "caution": "Some of these results are doubtful; see the notes after them.", "values": {"infrared_active_lines": 25, "strongest_line_cm-1": 448, "its_intensity_km_per_mol": 990, "total_intensity_km_per_mol": 5265, "highest_polar_longitudinal_frequency_cm-1": 915, "lines": [{"frequency_cm-1": 190, "symmetry": "A2", "relative_intensity": null, "raman_active": true, "kinetic_energy": "As 46%, Mg 31%, N 23%"}, {"frequency_cm-1": 448, "symmetry": "A1 (∥ c)", "relative_intensity": 100, "raman_active": true, "kinetic_energy": "N 72%, Mg 23%"}, {"frequency_cm-1": 536, "symmetry": "B1 (∥ a)", "relative_intensity": 67, "raman_active": true, "kinetic_energy": "N 83%"}, {"frequency_cm-1": 544, "symmetry": "A1 (∥ c)", "relative_intensity": 27, "raman_active": true, "kinetic_energy": "N 81%"}, {"frequency_cm-1": 547, "symmetry": "B2 (∥ b)", "relative_intensity": 74, "raman_active": true, "kinetic_energy": "N 75%, Mg 22%"}, {"frequency_cm-1": 647, "symmetry": "B2 (∥ b)", "relative_intensity": 30, "raman_active": true, "kinetic_energy": "N 90%", "motion": "stretches As–N"}, {"frequency_cm-1": 722, "symmetry": "A1 (∥ c)", "relative_intensity": 26, "raman_active": true, "kinetic_energy": "N 96%", "motion": "stretches As–N"}, {"frequency_cm-1": 723, "symmetry": "B2 (∥ b)", "relative_intensity": 47, "raman_active": true, "kinetic_energy": "N 93%", "motion": "stretches As–N"}, {"frequency_cm-1": 806, "symmetry": "B1 (∥ a)", "relative_intensity": 88, "raman_active": true, "kinetic_energy": "N 87%", "motion": "stretches As–N"}, {"frequency_cm-1": 838, "symmetry": "A1 (∥ c)", "relative_intensity": 5, "raman_active": true, "kinetic_energy": "N 94%", "motion": "stretches As–N"}], "all_absorbing_lines_cm-1": [195, 264, 273, 280, 287, 336, 349, 355, 364, 370, 386, 448, 455, 475, 512, 536, 544, 547, 578, 647, 722, 723, 806, 816, 838], "their_relative_intensities": [0, 4, 0, 0, 0, 5, 14, 7, 1, 0, 1, 100, 11, 0, 6, 67, 27, 74, 14, 30, 26, 47, 88, 7, 5]}, "structure": {"cell": {"a": 9.93, "b": 5.746, "c": 5.035}, "sites": [["Mg", "8b", 0.1661, 0.163, 0], ["As", "4a", 0, 0.3333, 0.5007], ["N", "4a", 0, 0.3676, 0.8676], ["N", "8b", 0.1494, 0.1884, 0.414]], "relaxed_in": "r²SCAN", "starting_structure": "a calculated one, made by putting other elements into a structure from the Materials Project or the Crystallography Open Database and relaxing it with the learned potential PET-OMat"}, "ground_state": {"method": "r²SCAN", "program": "dft", "energy_above_hull_meV_per_atom": 0, "magnetic_order": "none"}, "notes_on_the_results": {"notes": ["The second strongest line, at 806 cm⁻¹, is 88% as strong as the strongest, so a small error could make them change places.", "The Born charges, as means over directions and each element's atoms, are 1.97 for Mg, 3.33 for As and −2.42 for N."]}, "run_times": {"this_property": ["r²SCAN DFPT Γ-point phonons, permittivity and Born charges with their ground state (12 atoms, 72 k-points, 288-point k-mesh for the field's response in a reduced basis): 7.2 min on 16 vCPUs (Intel Xeon)."]}}